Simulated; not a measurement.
{"formula": "MgNiAl4", "space_group": "Cmcm", "property": "relaxed structure and formation energy", "method": {"name": "r²SCAN", "program": "dft", "known_error": "On alloys and other crystals with few anions or none in our tests, it missed measured formation enthalpies by 0.05 eV per atom and volumes by 1.5% on average. Its competing phases and elements may have used any of our builds. Put on one zero, their energies agreed within 0.13 meV per atom in nine of ten, but about one magnetic run in fifty ended in another state."}, "notes": ["A learned potential took the relaxation's first steps, and DFT finished it. No distortion of lower symmetry was looked for, except any that an order of spins or orbitals brings, so the crystal may be unstable against one.", "The hull is built from a list of measured and predicted phases of these elements, in the same method. Most of those were relaxed by a learned potential and then loosely by DFT, which in a few left the potential's cell as it was.", "In our tests the cohesive energies of 22 transition metals missed by 0.4 eV per atom on average, and a compound carries its elements' errors in proportion.", "The states at the Fermi level are averaged over about 0.1 eV.", "A label such as Al1 counts that element's sites, in the structure's order.", "The formation energy is relative to hcp Mg, ferromagnetic fcc Ni and fcc Al."], "structure": {"cell": {"a": 3.831, "b": 14.405, "c": 7.058}, "sites": [["Mg", "4c", 0, 0.3739, 0.25], ["Ni", "4c", 0, 0.7383, 0.25], ["Al", "4a", 0, 0, 0], ["Al", "4c", 0, 0.5745, 0.25], ["Al", "8f", 0, 0.1877, 0.0579]], "relaxed_in": "r²SCAN", "before_relaxation": {"source": "a calculated one from the Alexandria database", "space_group": "Cmcm", "cell": {"a": 3.803, "b": 14.44, "c": 7.243}, "sites": [["Mg", "4c", 0, 0.375, 0.25], ["Ni", "4c", 0, 0.7398, 0.25], ["Al", "4a", 0, 0, 0], ["Al", "4c", 0, 0.5738, 0.25], ["Al", "8f", 0, 0.1872, 0.057]]}}, "values": {"formation_energy_eV_per_atom": -0.253, "energy_above_hull_meV_per_atom": 29, "cohesive_energy_eV_per_atom": 3.71, "band_gap_eV": 0.0, "states_at_fermi_level_per_eV_per_atom": 0.3, "unenhanced_sommerfeld_coefficient_mJ_per_K2_per_mol_of_atoms": 0.7, "density_g_per_cm3": 3.26, "volume_Å3_per_atom": 16.23, "magnetic_order": "none", "dimensions_of_bonding": 3, "is_polar": false, "nearest_neighbours_Å": {"Ni–Al": 2.36, "Al–Al": 2.71, "Mg–Ni": 2.74}, "neighbours": {"Mg": "2 Ni at 2.74 Å and 11 Al at 2.89 to 3.18 Å", "Ni": "7 Al (1 at 2.36, 2 at 2.42 and 4 at 2.46 Å) and 2 Mg at 2.74 Å", "Al1": "6 Al (2 at 2.74 and 4 at 2.82 Å) and 4 Mg at 3.18 Å", "Al2": "1 Ni at 2.36 Å, 8 Al (4 at 2.82 and 4 at 2.86 Å) and 1 Mg at 2.89 Å", "Al3": "3 Ni (1 at 2.42 and 2 at 2.46 Å), 6 Al at 2.71 to 2.86 Å and 3 Mg (1 at 3.00 and 2 at 3.03 Å) [distorted cuboctahedron]"}, "shortest_distances_of_other_pairs_Å": {"Mg–Mg": 3.83, "Ni–Ni": 3.83}, "lowest_mixture_of_other_formulas": [{"formula": "NiAl3", "space_group": "Pnma", "share_of_atoms": 0.667, "formation_energy_eV_per_atom": -0.412, "structure_is_from": "the Materials Project"}, {"formula": "Mg3Al2", "space_group": "P4_132", "share_of_atoms": 0.208, "formation_energy_eV_per_atom": -0.018, "structure_is_from": "OQMD"}, {"formula": "MgAl2", "space_group": "P6_3/mmc", "share_of_atoms": 0.125, "formation_energy_eV_per_atom": -0.012, "structure_is_from": "the Materials Project"}], "energy_above_that_mixture_meV_per_atom": 27}, "notes_on_the_results": {"notes": ["The crystal lies 29 meV per atom above another structure of this formula, one from Alexandria in space group Pmma. That structure has a formation energy of −0.282 eV per atom and 16.2 Å³ per atom, and is listed with 12 atoms in its primitive cell. On its own mesh of k-points, that structure's gap is zero in r²SCAN.", "No lower state came from starting with parallel or opposed spins."]}, "run_times": {"relaxation_and_ground_state": ["The learned potential PET-OMat, first guess at the structure, which DFT may not use (12 atoms): 7 s on 4 vCPUs (Intel Xeon).", "r²SCAN single point, 7 runs (12 atoms): from 8 s (160 k-points, light settings) to 18 s (160 k-points, spin-polarised, light settings) on 4 vCPUs (AMD EPYC), summing to 87 s.", "r²SCAN single point, 5 runs: from 8 s (12 atoms, 540 k-points) to 13 s (24 atoms, 96 k-points, spin-polarised, light settings) on 16 vCPUs, summing to 53 s.", "r²SCAN relaxation, 2 runs (12 atoms): 9 s (192 k-points, 6 steps) and 11 s (540 k-points, 5 steps) on 16 vCPUs (AMD EPYC).", "r²SCAN single point with band energies (12 atoms, 240 k-points, bands at 217 k-points): 8 s on 16 vCPUs (AMD EPYC).", "Together these used 28 vCPU-minutes."]}}